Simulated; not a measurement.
{"material": "amorphous Al₀.₉B₀.₁O₁.₅ on 4H-SiC", "family": "amorphous insulators on GaN and silicon carbide", "design": {"channel": "4H-SiC", "host": "Al", "guest": "B", "share": 0.1, "nitrogen": 0}, "what": "one periodic stack of amorphous Al₀.₉B₀.₁O₁.₅ and 4H-SiC(0001), with two interfaces", "formula": "Al43B5C120H24O84Si120", "method": "Quenched from the melt with the learned potential PET-MAD, and partly relaxed in r²SCAN with the channel's inner planes held. The barriers use this stack's line-up, HSE06 edges for the channel, and dielectric-dependent PBE0 edges for the vibrating glass. The channel is two mirrored halves, whose backs are capped with hydrogen and face each other across a gap.", "check_against_measurements": {"summary": "Barriers for holes were compared with 18 photoemission values from three groups, mostly of simple oxides on GaN. A change of insulator within one group's values was 0.63 eV off, against 1.03 eV for predicting no change, but among the metal oxides alone it was hardly better than predicting no change. Barriers for electrons failed the same check (1.6 eV off, no better than no change), and oxynitrides, the interface's own dipole and the other properties are unchecked.", "properties": {"barrier for holes": {"bar": "missed, with an error in a change of 0.63 eV, where 0.5 was allowed and predicting no change gives 1.03", "least_change_taken_as_resolved": "0.65 eV"}}, "failed": {"barrier for electrons": "an error in a change of 1.63 eV, against a bar of 0.50 and 1.60 for predicting no change"}}, "known_limit": "Against 12 measured cases on GaN and SiC, ten of this method's conduction edges were within about 0.8 eV, as often high as low. MgO's was about 3 eV too low, and that of an oxide of Al and Ti 1.5 eV too high. So a change in the barrier for electrons between insulators was no better than predicting none.", "caveats": ["By our own rule, a cell is partly crystallised if its cations' strongest Bragg peak is over half a perfect crystal's. Glassy ones have 0.15 to 0.4 of it, and some lie between.", "The hybrid's gaps of these glasses can miss those of real films by about 2 eV either way. Silica's is 9.9 eV against a measured 8.9 (Afanas'ev and Stesmans, 2000), and MgO's barriers on GaN are 2.3 eV for holes and 0.1 for electrons, against a measured 1.2 and 2.8 (Supardan and colleagues, 2019)."], "against_photoemission": "This very pair wasn't compared. In the check's Al₂O₃ on 4H-SiC, the insulator's conduction edge over the channel's valence edge is 0.82 eV below one group's measured value, and the barrier for holes is 0.71 eV above one group's measured value. This design may miss by another amount.", "quench_ps": 13.8, "partly_crystallised": false, "strongest_bragg_peak_of_the_cations": 0.207, "barriers_ev": {"electrons": 1.133, "holes": 3.102}, "r2scan_gap_at_one_k_point_ev": 3.041, "largest_force_left_ev_angstrom": 0.146, "structure_from_learned_potential": {"lattice_angstrom": [[9.228, 5.328, 0.0], [-9.228, 5.328, 0.0], [0.0, 0.0, 44.67]], "sites_fractional": [["Si", 0.998, 0.5036, 0.615], ["Si", 0.1726, 0.8344, 0.6148], ["Si", 0.0038, 0.0025, 0.6137], ["Si", 0.1634, 0.3329, 0.6122], ["Si", 0.3351, 0.665, 0.6149], ["Si", 0.3293, 0.1678, 0.6126], ["Si", 0.4992, 0.4995, 0.6118], ["Si", 0.6661, 0.8409, 0.6152], ["Si", 0.4958, 0.0012, 0.6127], ["Si", 0.6636, 0.3344, 0.6135], ["Si", 0.8316, 0.6708, 0.615], ["Si", 0.8311, 0.1659, 0.6128], ["C", 0.1686, 0.6656, 0.6006], ["C", 0.332, 0.0024, 0.599], ["C", 0.1652, 0.1681, 0.5982], ["C", 0.3327, 0.5008, 0.5995], ["C", 0.4977, 0.8335, 0.5999], ["C", 0.4989, 0.3338, 0.5987], ["C", 0.6657, 0.6716, 0.6007], ["C", 0.834, 0.0006, 0.5998], ["C", 0.6652, 0.1676, 0.5997], ["C", 0.8312, 0.5031, 0.6006], ["C", 0.0023, 0.833, 0.6009], ["C", 0.996, 0.3353, 0.5997], ["Si", 0.1672, 0.6663, 0.5578], ["Si", 0.3327, 0.0001, 0.5571], ["Si", 0.1662, 0.1666, 0.5567], ["Si", 0.3331, 0.5006, 0.557], ["Si", 0.4993, 0.8328, 0.5574], ["Si", 0.4998, 0.3332, 0.5568], ["Si", 0.6669, 0.6682, 0.5576], ["Si", 0.8333, 0.9998, 0.5574], ["Si", 0.6664, 0.1669, 0.5572], ["Si", 0.8332, 0.5009, 0.5577], ["Si", 0.0005, 0.833, 0.5579], ["Si", 0.9989, 0.3337, 0.5573], ["C", 0.1667, 0.5, 0.5431], ["C", 0.3333, 0.8333, 0.5431], ["C", 0.1667, 1.0, 0.5431], ["C", 0.3333, 0.3333, 0.5431], ["C", 0.5, 0.6667, 0.5431], ["C", 0.5, 0.1667, 0.5431], ["C", 0.6667, 0.5, 0.5431], ["C", 0.8333, 0.8333, 0.5431], ["C", 0.6667, 1.0, 0.5431], ["C", 0.8333, 0.3333, 0.5431], ["C", 0.0, 0.6667, 0.5431], ["C", 0.0, 0.1667, 0.5431], ["Si", 0.1667, 0.5, 0.5008], ["Si", 0.3333, 0.8333, 0.5008], ["Si", 0.1667, 1.0, 0.5008], ["Si", 0.3333, 0.3333, 0.5008], ["Si", 0.5, 0.6667, 0.5008], ["Si", 0.5, 0.1667, 0.5008], ["Si", 0.6667, 0.5, 0.5008], ["Si", 0.8333, 0.8333, 0.5008], ["Si", 0.6667, 1.0, 0.5008], ["Si", 0.8333, 0.3333, 0.5008], ["Si", 0.0, 0.6667, 0.5008], ["Si", 0.0, 0.1667, 0.5008], ["C", 0.1667, 0.6667, 0.4866], ["C", 0.3333, 0.0, 0.4866], ["C", 0.1667, 0.1667, 0.4866], ["C", 0.3333, 0.5, 0.4866], ["C", 0.5, 0.8333, 0.4866], ["C", 0.5, 0.3333, 0.4866], ["C", 0.6667, 0.6667, 0.4866], ["C", 0.8333, 0.0, 0.4866], ["C", 0.6667, 0.1667, 0.4866], ["C", 0.8333, 0.5, 0.4866], ["C", 0.0, 0.8333, 0.4866], ["C", 0.0, 0.3333, 0.4866], ["Si", 0.1667, 0.6667, 0.4444], ["Si", 0.3333, 0.0, 0.4444], ["Si", 0.1667, 0.1667, 0.4444], ["Si", 0.3333, 0.5, 0.4444], ["Si", 0.5, 0.8333, 0.4444], ["Si", 0.5, 0.3333, 0.4444], ["Si", 0.6667, 0.6667, 0.4444], ["Si", 0.8333, 0.0, 0.4444], ["Si", 0.6667, 0.1667, 0.4444], ["Si", 0.8333, 0.5, 0.4444], ["Si", 0.0, 0.8333, 0.4444], ["Si", 0.0, 0.3333, 0.4444], ["C", 1.0, 0.5, 0.4304], ["C", 0.1667, 0.8333, 0.4304], ["C", 0.0, 0.0, 0.4304], ["C", 0.1667, 0.3333, 0.4304], ["C", 0.3333, 0.6667, 0.4304], ["C", 0.3333, 0.1667, 0.4304], ["C", 0.5, 0.5, 0.4304], ["C", 0.6667, 0.8333, 0.4304], ["C", 0.5, 1.0, 0.4304], ["C", 0.6667, 0.3333, 0.4304], ["C", 0.8333, 0.6667, 0.4304], ["C", 0.8333, 0.1667, 0.4304], ["Si", 1.0, 0.5, 0.388], ["Si", 0.1667, 0.8333, 0.388], ["Si", 0.0, 0.0, 0.388], ["Si", 0.1667, 0.3333, 0.388], ["Si", 0.3333, 0.6667, 0.388], ["Si", 0.3333, 0.1667, 0.388], ["Si", 0.5, 0.5, 0.388], ["Si", 0.6667, 0.8333, 0.388], ["Si", 0.5, 1.0, 0.388], ["Si", 0.6667, 0.3333, 0.388], ["Si", 0.8333, 0.6667, 0.388], ["Si", 0.8333, 0.1667, 0.388], ["C", 0.1667, 0.6667, 0.3739], ["C", 0.3333, 0.0, 0.3739], ["C", 0.1667, 0.1667, 0.3739], ["C", 0.3333, 0.5, 0.3739], ["C", 0.5, 0.8333, 0.3739], ["C", 0.5, 0.3333, 0.3739], ["C", 0.6667, 0.6667, 0.3739], ["C", 0.8333, 0.0, 0.3739], ["C", 0.6667, 0.1667, 0.3739], ["C", 0.8333, 0.5, 0.3739], ["C", 0.0, 0.8333, 0.3739], ["C", 0.0, 0.3333, 0.3739], ["H", 0.1667, 0.6667, 0.3499], ["H", 0.3333, 0.0, 0.3499], ["H", 0.1667, 0.1667, 0.3499], ["H", 0.3333, 0.5, 0.3499], ["H", 0.5, 0.8333, 0.3499], ["H", 0.5, 0.3333, 0.3499], ["H", 0.6667, 0.6667, 0.3499], ["H", 0.8333, 0.0, 0.3499], ["H", 0.6667, 0.1667, 0.3499], ["H", 0.8333, 0.5, 0.3499], ["H", 0.0, 0.8333, 0.3499], ["H", 0.0, 0.3333, 0.3499], ["Si", 0.9996, 0.503, 0.9984], ["Si", 0.1666, 0.8389, 1.0], ["Si", 0.9988, 0.0034, 0.0027], ["Si", 0.1688, 0.3384, 0.0003], ["Si", 0.3365, 0.6681, 0.0016], ["Si", 0.3339, 0.1733, 0.9994], ["Si", 0.4994, 0.5019, 0.9999], ["Si", 0.6691, 0.8359, 0.0001], ["Si", 0.492, 0.9969, 0.9973], ["Si", 0.668, 0.3345, 0.9992], ["Si", 0.8361, 0.667, 0.0008], ["Si", 0.8327, 0.1627, 0.9981], ["C", 0.1668, 0.6698, 0.013], ["C", 0.3315, 0.0039, 0.0136], ["C", 0.1662, 0.1702, 0.0144], ["C", 0.335, 0.5016, 0.0155], ["C", 0.5023, 0.8362, 0.0137], ["C", 0.5023, 0.3368, 0.0138], ["C", 0.6681, 0.6676, 0.0132], ["C", 0.8318, 0.9999, 0.0153], ["C", 0.6641, 0.1643, 0.0118], ["C", 0.8351, 0.5012, 0.0141], ["C", 0.9999, 0.8348, 0.0146], ["C", 0.9988, 0.3356, 0.0124], ["Si", 0.1663, 0.667, 0.0561], ["Si", 0.3333, 0.0009, 0.056], ["Si", 0.1669, 0.1677, 0.0565], ["Si", 0.3337, 0.5, 0.0569], ["Si", 0.5009, 0.8345, 0.0561], ["Si", 0.5004, 0.3339, 0.0561], ["Si", 0.6667, 0.6666, 0.0562], ["Si", 0.8325, 0.0001, 0.0569], ["Si", 0.6658, 0.1657, 0.0552], ["Si", 0.8338, 0.4999, 0.0564], ["Si", 0.0002, 0.8333, 0.0569], ["Si", 0.9995, 0.3338, 0.0556], ["C", 0.1667, 0.5, 0.0703], ["C", 0.3333, 0.8333, 0.0703], ["C", 0.1667, 1.0, 0.0703], ["C", 0.3333, 0.3333, 0.0703], ["C", 0.5, 0.6667, 0.0703], ["C", 0.5, 0.1667, 0.0703], ["C", 0.6667, 0.5, 0.0703], ["C", 0.8333, 0.8333, 0.0703], ["C", 0.6667, 1.0, 0.0703], ["C", 0.8333, 0.3333, 0.0703], ["C", 0.0, 0.6667, 0.0703], ["C", 0.0, 0.1667, 0.0703], ["Si", 0.1667, 0.5, 0.1127], ["Si", 0.3333, 0.8333, 0.1127], ["Si", 0.1667, 1.0, 0.1127], ["Si", 0.3333, 0.3333, 0.1127], ["Si", 0.5, 0.6667, 0.1127], ["Si", 0.5, 0.1667, 0.1127], ["Si", 0.6667, 0.5, 0.1127], ["Si", 0.8333, 0.8333, 0.1127], ["Si", 0.6667, 1.0, 0.1127], ["Si", 0.8333, 0.3333, 0.1127], ["Si", 0.0, 0.6667, 0.1127], ["Si", 0.0, 0.1667, 0.1127], ["C", 0.1667, 0.6667, 0.1269], ["C", 0.3333, 0.0, 0.1269], ["C", 0.1667, 0.1667, 0.1269], ["C", 0.3333, 0.5, 0.1269], ["C", 0.5, 0.8333, 0.1269], ["C", 0.5, 0.3333, 0.1269], ["C", 0.6667, 0.6667, 0.1269], ["C", 0.8333, 0.0, 0.1269], ["C", 0.6667, 0.1667, 0.1269], ["C", 0.8333, 0.5, 0.1269], ["C", 0.0, 0.8333, 0.1269], ["C", 0.0, 0.3333, 0.1269], ["Si", 0.1667, 0.6667, 0.1691], ["Si", 0.3333, 0.0, 0.1691], ["Si", 0.1667, 0.1667, 0.1691], ["Si", 0.3333, 0.5, 0.1691], ["Si", 0.5, 0.8333, 0.1691], ["Si", 0.5, 0.3333, 0.1691], ["Si", 0.6667, 0.6667, 0.1691], ["Si", 0.8333, 0.0, 0.1691], ["Si", 0.6667, 0.1667, 0.1691], ["Si", 0.8333, 0.5, 0.1691], ["Si", 0.0, 0.8333, 0.1691], ["Si", 0.0, 0.3333, 0.1691], ["C", 1.0, 0.5, 0.1831], ["C", 0.1667, 0.8333, 0.1831], ["C", 0.0, 0.0, 0.1831], ["C", 0.1667, 0.3333, 0.1831], ["C", 0.3333, 0.6667, 0.1831], ["C", 0.3333, 0.1667, 0.1831], ["C", 0.5, 0.5, 0.1831], ["C", 0.6667, 0.8333, 0.1831], ["C", 0.5, 1.0, 0.1831], ["C", 0.6667, 0.3333, 0.1831], ["C", 0.8333, 0.6667, 0.1831], ["C", 0.8333, 0.1667, 0.1831], ["Si", 1.0, 0.5, 0.2255], ["Si", 0.1667, 0.8333, 0.2255], ["Si", 0.0, 0.0, 0.2255], ["Si", 0.1667, 0.3333, 0.2255], ["Si", 0.3333, 0.6667, 0.2255], ["Si", 0.3333, 0.1667, 0.2255], ["Si", 0.5, 0.5, 0.2255], ["Si", 0.6667, 0.8333, 0.2255], ["Si", 0.5, 1.0, 0.2255], ["Si", 0.6667, 0.3333, 0.2255], ["Si", 0.8333, 0.6667, 0.2255], ["Si", 0.8333, 0.1667, 0.2255], ["C", 0.1667, 0.6667, 0.2396], ["C", 0.3333, 0.0, 0.2396], ["C", 0.1667, 0.1667, 0.2396], ["C", 0.3333, 0.5, 0.2396], ["C", 0.5, 0.8333, 0.2396], ["C", 0.5, 0.3333, 0.2396], ["C", 0.6667, 0.6667, 0.2396], ["C", 0.8333, 0.0, 0.2396], ["C", 0.6667, 0.1667, 0.2396], ["C", 0.8333, 0.5, 0.2396], ["C", 0.0, 0.8333, 0.2396], ["C", 0.0, 0.3333, 0.2396], ["H", 0.1667, 0.6667, 0.2635], ["H", 0.3333, 0.0, 0.2635], ["H", 0.1667, 0.1667, 0.2635], ["H", 0.3333, 0.5, 0.2635], ["H", 0.5, 0.8333, 0.2635], ["H", 0.5, 0.3333, 0.2635], ["H", 0.6667, 0.6667, 0.2635], ["H", 0.8333, 0.0, 0.2635], ["H", 0.6667, 0.1667, 0.2635], ["H", 0.8333, 0.5, 0.2635], ["H", 0.0, 0.8333, 0.2635], ["H", 0.0, 0.3333, 0.2635], ["O", 0.5679, 0.5024, 0.871], ["O", 0.8081, 0.46, 0.7047], ["Al", 0.3499, 0.1298, 0.7293], ["O", 0.2052, 0.0821, 0.7996], ["Al", 0.5246, 0.3483, 0.847], ["Al", 0.8163, 0.4984, 0.9429], ["B", 0.7039, 0.2357, 0.8729], ["O", 0.8394, 0.1351, 0.9629], ["O", 0.3895, 0.5158, 0.7727], ["O", 0.8262, 0.1566, 0.6505], ["Al", 0.1727, 0.1894, 0.7776], ["Al", 0.3249, 0.0603, 0.8198], ["O", 0.6293, 0.273, 0.7507], ["Al", 0.5201, 0.6851, 0.9392], ["Al", 0.6649, 0.2943, 0.6861], ["O", 0.5784, 0.9351, 0.8122], ["Al", 0.0494, 0.9972, 0.6871], ["Al", 0.9351, 0.2495, 0.8949], ["O", 0.6206, 0.5482, 0.739], ["Al", 0.8373, 0.99, 0.9419], ["O", 0.907, 0.8236, 0.696], ["Al", 0.8811, 0.91, 0.7581], ["Al", 0.2567, 0.1134, 0.8873], ["O", 0.5077, 0.1305, 0.8028], ["Al", 0.6279, 0.1046, 0.8271], ["Al", 0.2402, 0.5791, 0.7695], ["O", 0.9079, 0.8796, 0.9171], ["O", 0.2916, 0.0072, 0.9108], ["O", 0.2877, 0.2842, 0.9065], ["Al", 0.1852, 0.7074, 0.8245], ["Al", 0.0012, 0.5296, 0.6901], ["O", 0.9837, 0.9871, 0.9659], ["O", 0.1178, 0.6696, 0.7613], ["O", 0.0015, 0.3671, 0.6979], ["O", 0.4801, 0.8686, 0.6976], ["O", 0.1524, 0.8478, 0.962], ["O", 0.1244, 0.7135, 0.8606], ["Al", 0.3663, 0.7056, 0.8941], ["Al", 0.9933, 0.8452, 0.9465], ["O", 0.3448, 0.5489, 0.9191], ["O", 0.3047, 0.8835, 0.8121], ["O", 0.325, 0.1756, 0.6488], ["Al", 0.4429, 0.934, 0.7811], ["O", 0.9939, 0.511, 0.6513], ["Al", 0.6545, 0.9294, 0.8849], ["O", 0.389, 0.7576, 0.7637], ["O", 0.0155, 0.012, 0.6495], ["O", 0.7037, 0.8125, 0.7381], ["O", 0.3149, 0.2579, 0.7485], ["O", 0.8203, 0.6773, 0.6517], ["O", 0.2366, 0.7161, 0.9185], ["O", 0.6772, 0.8316, 0.9626], ["O", 0.0689, 0.2966, 0.8643], ["O", 0.6597, 0.8595, 0.652], ["O", 0.1867, 0.9955, 0.7102], ["Al", 0.5225, 0.823, 0.7348], ["Al", 0.968, 0.6647, 0.7792], ["Al", 0.9989, 0.248, 0.6696], ["O", 0.6276, 0.6584, 0.9119], ["B", 0.8002, 0.7271, 0.6784], ["O", 0.1955, 0.5575, 0.8099], ["Al", 0.1793, 0.3979, 0.8319], ["O", 0.5269, 0.8374, 0.9161], ["Al", 0.3118, 0.8004, 0.6746], ["O", 0.8592, 0.6704, 0.9629], ["O", 0.6441, 0.0838, 0.8666], ["O", 0.0924, 0.038, 0.8703], ["O", 0.0855, 0.2689, 0.8007], ["O", 0.5944, 0.6733, 0.8194], ["O", 0.6586, 0.6625, 0.6908], ["Al", 0.4164, 0.3212, 0.6719], ["O", 0.5779, 0.4016, 0.8079], ["O", 0.8747, 0.2281, 0.751], ["Al", 0.8991, 0.1659, 0.7876], ["O", 0.2901, 0.5411, 0.866], ["O", 0.8282, 0.9653, 0.7928], ["O", 0.3682, 0.4242, 0.8303], ["O", 0.5948, 0.9943, 0.7536], ["O", 0.3507, 0.6655, 0.6543], ["Al", 0.4782, 0.6005, 0.8532], ["O", 0.4883, 0.507, 0.9625], ["Al", 0.1806, 0.5437, 0.9403], ["O", 0.8238, 0.0624, 0.9061], ["Al", 0.0268, 0.2642, 0.7282], ["O", 0.3337, 0.1977, 0.9637], ["O", 0.8125, 0.4978, 0.7737], ["O", 0.7758, 0.9096, 0.8576], ["Al", 0.6745, 0.3184, 0.7908], ["O", 0.4946, 0.9966, 0.6495], ["O", 0.6483, 0.3325, 0.6499], ["Al", 0.1599, 0.8292, 0.7351], ["O", 0.3392, 0.6611, 0.9654], ["O", 0.4877, 0.2507, 0.7005], ["O", 0.6872, 0.1482, 0.6983], ["O", 0.4744, 0.6437, 0.7194], ["O", 0.7819, 0.2289, 0.805], ["O", 0.6594, 0.2955, 0.8511], ["Al", 0.2165, 0.3968, 0.893], ["O", 0.3577, 0.4137, 0.6957], ["Al", 0.9228, 0.898, 0.8765], ["Al", 0.7216, 0.4616, 0.7389], ["B", 0.0043, 0.713, 0.8493], ["O", 0.6874, 0.3553, 0.9633], ["O", 0.1539, 0.3321, 0.6482], ["O", 0.5013, 0.7745, 0.8642], ["B", 0.6295, 0.6693, 0.7233], ["O", 0.1789, 0.425, 0.7428], ["O", 0.0157, 0.1017, 0.754], ["O", 0.0008, 0.5151, 0.9602], ["O", 0.0036, 0.6853, 0.8171], ["Al", 0.3314, 0.3416, 0.9452], ["O", 0.7395, 0.5112, 0.9094], ["O", 0.2013, 0.8348, 0.6504], ["B", 0.6529, 0.5602, 0.8989], ["O", 0.8081, 0.3059, 0.8925], ["O", 0.0752, 0.3883, 0.9161], ["O", 0.0201, 0.1442, 0.6982], ["Al", 0.6984, 0.1602, 0.7379], ["O", 0.3757, 0.1697, 0.8536], ["O", 0.4889, 0.4887, 0.6489], ["O", 0.976, 0.8082, 0.7572], ["O", 0.9058, 0.7375, 0.8614], ["O", 0.4534, 0.9725, 0.9621], ["O", 0.1554, 0.7068, 0.7025], ["Al", 0.6308, 0.9943, 0.6714], ["Al", 0.4967, 0.5086, 0.7999], ["Al", 0.4594, 0.5958, 0.6776], ["O", 0.3338, 0.9765, 0.7505], ["Al", 0.3595, 0.4418, 0.7357], ["O", 0.1892, 0.3578, 0.9639], ["Al", 0.6928, 0.8645, 0.8211], ["Al", 0.3112, 0.8961, 0.9355]]}, "structure_after_r2scan": {"lattice_angstrom": [[9.228, 5.328, 0.0], [-9.228, 5.328, 0.0], [0.0, 0.0, 44.67]], "sites_fractional": [["Si", 0.9979, 0.5016, 0.6149], ["Si", 0.1729, 0.8328, 0.6149], ["Si", 0.0037, 0.0011, 0.6136], ["Si", 0.1638, 0.3316, 0.6122], ["Si", 0.3352, 0.663, 0.6147], ["Si", 0.3293, 0.1662, 0.6126], ["Si", 0.4994, 0.4979, 0.6114], ["Si", 0.6665, 0.8388, 0.6148], ["Si", 0.4962, 0.9995, 0.6129], ["Si", 0.6626, 0.3329, 0.6137], ["Si", 0.8319, 0.6692, 0.6146], ["Si", 0.8321, 0.1648, 0.6127], ["C", 0.1683, 0.6641, 0.6006], ["C", 0.3324, 0.001, 0.5992], ["C", 0.1654, 0.1668, 0.5982], ["C", 0.333, 0.4992, 0.5994], ["C", 0.4979, 0.8323, 0.5999], ["C", 0.499, 0.3323, 0.5986], ["C", 0.666, 0.6701, 0.6005], ["C", 0.8344, 0.9995, 0.5996], ["C", 0.6654, 0.1667, 0.6001], ["C", 0.8307, 0.5011, 0.6008], ["C", 0.0026, 0.832, 0.6009], ["C", 0.9966, 0.3343, 0.5995], ["Si", 0.1672, 0.666, 0.5578], ["Si", 0.3329, 1.0, 0.5572], ["Si", 0.1663, 0.1664, 0.5567], ["Si", 0.333, 0.5002, 0.557], ["Si", 0.4992, 0.8326, 0.5574], ["Si", 0.4998, 0.3329, 0.5568], ["Si", 0.6669, 0.6679, 0.5575], ["Si", 0.8335, 0.9996, 0.5573], ["Si", 0.6664, 0.1667, 0.5573], ["Si", 0.833, 0.5003, 0.5578], ["Si", 0.0008, 0.8329, 0.5579], ["Si", 0.999, 0.3334, 0.5573], ["C", 0.1667, 0.5, 0.5431], ["C", 0.3333, 0.8333, 0.5431], ["C", 0.1667, 1.0, 0.5431], ["C", 0.3333, 0.3333, 0.5431], ["C", 0.5, 0.6667, 0.5431], ["C", 0.5, 0.1667, 0.5431], ["C", 0.6667, 0.5, 0.5431], ["C", 0.8333, 0.8333, 0.5431], ["C", 0.6667, 1.0, 0.5431], ["C", 0.8333, 0.3333, 0.5431], ["C", 0.0, 0.6667, 0.5431], ["C", 0.0, 0.1667, 0.5431], ["Si", 0.1667, 0.5, 0.5008], ["Si", 0.3333, 0.8333, 0.5008], ["Si", 0.1667, 1.0, 0.5008], ["Si", 0.3333, 0.3333, 0.5008], ["Si", 0.5, 0.6667, 0.5008], ["Si", 0.5, 0.1667, 0.5008], ["Si", 0.6667, 0.5, 0.5008], ["Si", 0.8333, 0.8333, 0.5008], ["Si", 0.6667, 1.0, 0.5008], ["Si", 0.8333, 0.3333, 0.5008], ["Si", 0.0, 0.6667, 0.5008], ["Si", 0.0, 0.1667, 0.5008], ["C", 0.1667, 0.6667, 0.4866], ["C", 0.3333, 0.0, 0.4866], ["C", 0.1667, 0.1667, 0.4866], ["C", 0.3333, 0.5, 0.4866], ["C", 0.5, 0.8333, 0.4866], ["C", 0.5, 0.3333, 0.4866], ["C", 0.6667, 0.6667, 0.4866], ["C", 0.8333, 0.0, 0.4866], ["C", 0.6667, 0.1667, 0.4866], ["C", 0.8333, 0.5, 0.4866], ["C", 0.0, 0.8333, 0.4866], ["C", 0.0, 0.3333, 0.4866], ["Si", 0.1667, 0.6667, 0.4444], ["Si", 0.3333, 0.0, 0.4444], ["Si", 0.1667, 0.1667, 0.4444], ["Si", 0.3333, 0.5, 0.4444], ["Si", 0.5, 0.8333, 0.4444], ["Si", 0.5, 0.3333, 0.4444], ["Si", 0.6667, 0.6667, 0.4444], ["Si", 0.8333, 0.0, 0.4444], ["Si", 0.6667, 0.1667, 0.4444], ["Si", 0.8333, 0.5, 0.4444], ["Si", 0.0, 0.8333, 0.4444], ["Si", 0.0, 0.3333, 0.4444], ["C", 1.0, 0.5, 0.4304], ["C", 0.1667, 0.8333, 0.4304], ["C", 0.0, 0.0, 0.4304], ["C", 0.1667, 0.3333, 0.4304], ["C", 0.3333, 0.6667, 0.4304], ["C", 0.3333, 0.1667, 0.4304], ["C", 0.5, 0.5, 0.4304], ["C", 0.6667, 0.8333, 0.4304], ["C", 0.5, 1.0, 0.4304], ["C", 0.6667, 0.3333, 0.4304], ["C", 0.8333, 0.6667, 0.4304], ["C", 0.8333, 0.1667, 0.4304], ["Si", 1.0, 0.5, 0.388], ["Si", 0.1667, 0.8333, 0.388], ["Si", 0.0, 0.0, 0.388], ["Si", 0.1667, 0.3333, 0.388], ["Si", 0.3333, 0.6667, 0.388], ["Si", 0.3333, 0.1667, 0.388], ["Si", 0.5, 0.5, 0.388], ["Si", 0.6667, 0.8333, 0.388], ["Si", 0.5, 1.0, 0.388], ["Si", 0.6667, 0.3333, 0.388], ["Si", 0.8333, 0.6667, 0.388], ["Si", 0.8333, 0.1667, 0.388], ["C", 0.1667, 0.6667, 0.3739], ["C", 0.3333, 0.0, 0.3739], ["C", 0.1667, 0.1667, 0.3739], ["C", 0.3333, 0.5, 0.3739], ["C", 0.5, 0.8333, 0.3739], ["C", 0.5, 0.3333, 0.3739], ["C", 0.6667, 0.6667, 0.3739], ["C", 0.8333, 0.0, 0.3739], ["C", 0.6667, 0.1667, 0.3739], ["C", 0.8333, 0.5, 0.3739], ["C", 0.0, 0.8333, 0.3739], ["C", 0.0, 0.3333, 0.3739], ["H", 0.1667, 0.6667, 0.3499], ["H", 0.3333, 0.0, 0.3499], ["H", 0.1667, 0.1667, 0.3499], ["H", 0.3333, 0.5, 0.3499], ["H", 0.5, 0.8333, 0.3499], ["H", 0.5, 0.3333, 0.3499], ["H", 0.6667, 0.6667, 0.3499], ["H", 0.8333, 0.0, 0.3499], ["H", 0.6667, 0.1667, 0.3499], ["H", 0.8333, 0.5, 0.3499], ["H", 0.0, 0.8333, 0.3499], ["H", 0.0, 0.3333, 0.3499], ["Si", 0.0002, 0.5011, 0.9986], ["Si", 0.1674, 0.8373, 0.9999], ["Si", 0.999, 0.0017, 0.0026], ["Si", 0.1691, 0.3368, 0.0003], ["Si", 0.3368, 0.6664, 0.0015], ["Si", 0.334, 0.1714, 0.9994], ["Si", 0.4997, 0.4999, 0.0003], ["Si", 0.669, 0.8337, 0.0002], ["Si", 0.4925, 0.9954, 0.9974], ["Si", 0.6682, 0.333, 0.9992], ["Si", 0.8361, 0.6653, 0.001], ["Si", 0.8327, 0.1609, 0.9981], ["C", 0.1673, 0.6686, 0.0128], ["C", 0.3319, 0.0026, 0.0134], ["C", 0.166, 0.1684, 0.0143], ["C", 0.3349, 0.5001, 0.0155], ["C", 0.5025, 0.8347, 0.0136], ["C", 0.5025, 0.3349, 0.0138], ["C", 0.6684, 0.6659, 0.0133], ["C", 0.8322, 0.9984, 0.0152], ["C", 0.6645, 0.163, 0.0117], ["C", 0.8354, 0.4998, 0.0141], ["C", 0.0006, 0.8336, 0.0144], ["C", 0.9989, 0.3337, 0.0123], ["Si", 0.1665, 0.6669, 0.056], ["Si", 0.3332, 0.0007, 0.0559], ["Si", 0.1667, 0.1673, 0.0564], ["Si", 0.3337, 0.4996, 0.0569], ["Si", 0.501, 0.8341, 0.056], ["Si", 0.5004, 0.3334, 0.0561], ["Si", 0.6667, 0.6662, 0.0562], ["Si", 0.8325, 0.9997, 0.0568], ["Si", 0.6658, 0.1653, 0.0551], ["Si", 0.8339, 0.4997, 0.0563], ["Si", 0.0003, 0.8332, 0.0567], ["Si", 0.9995, 0.3334, 0.0556], ["C", 0.1667, 0.5, 0.0703], ["C", 0.3333, 0.8333, 0.0703], ["C", 0.1667, 1.0, 0.0703], ["C", 0.3333, 0.3333, 0.0703], ["C", 0.5, 0.6667, 0.0703], ["C", 0.5, 0.1667, 0.0703], ["C", 0.6667, 0.5, 0.0703], ["C", 0.8333, 0.8333, 0.0703], ["C", 0.6667, 1.0, 0.0703], ["C", 0.8333, 0.3333, 0.0703], ["C", 0.0, 0.6667, 0.0703], ["C", 0.0, 0.1667, 0.0703], ["Si", 0.1667, 0.5, 0.1127], ["Si", 0.3333, 0.8333, 0.1127], ["Si", 0.1667, 1.0, 0.1127], ["Si", 0.3333, 0.3333, 0.1127], ["Si", 0.5, 0.6667, 0.1127], ["Si", 0.5, 0.1667, 0.1127], ["Si", 0.6667, 0.5, 0.1127], ["Si", 0.8333, 0.8333, 0.1127], ["Si", 0.6667, 1.0, 0.1127], ["Si", 0.8333, 0.3333, 0.1127], ["Si", 0.0, 0.6667, 0.1127], ["Si", 0.0, 0.1667, 0.1127], ["C", 0.1667, 0.6667, 0.1269], ["C", 0.3333, 0.0, 0.1269], ["C", 0.1667, 0.1667, 0.1269], ["C", 0.3333, 0.5, 0.1269], ["C", 0.5, 0.8333, 0.1269], ["C", 0.5, 0.3333, 0.1269], ["C", 0.6667, 0.6667, 0.1269], ["C", 0.8333, 0.0, 0.1269], ["C", 0.6667, 0.1667, 0.1269], ["C", 0.8333, 0.5, 0.1269], ["C", 0.0, 0.8333, 0.1269], ["C", 0.0, 0.3333, 0.1269], ["Si", 0.1667, 0.6667, 0.1691], ["Si", 0.3333, 0.0, 0.1691], ["Si", 0.1667, 0.1667, 0.1691], ["Si", 0.3333, 0.5, 0.1691], ["Si", 0.5, 0.8333, 0.1691], ["Si", 0.5, 0.3333, 0.1691], ["Si", 0.6667, 0.6667, 0.1691], ["Si", 0.8333, 0.0, 0.1691], ["Si", 0.6667, 0.1667, 0.1691], ["Si", 0.8333, 0.5, 0.1691], ["Si", 0.0, 0.8333, 0.1691], ["Si", 0.0, 0.3333, 0.1691], ["C", 1.0, 0.5, 0.1831], ["C", 0.1667, 0.8333, 0.1831], ["C", 0.0, 0.0, 0.1831], ["C", 0.1667, 0.3333, 0.1831], ["C", 0.3333, 0.6667, 0.1831], ["C", 0.3333, 0.1667, 0.1831], ["C", 0.5, 0.5, 0.1831], ["C", 0.6667, 0.8333, 0.1831], ["C", 0.5, 1.0, 0.1831], ["C", 0.6667, 0.3333, 0.1831], ["C", 0.8333, 0.6667, 0.1831], ["C", 0.8333, 0.1667, 0.1831], ["Si", 1.0, 0.5, 0.2255], ["Si", 0.1667, 0.8333, 0.2255], ["Si", 0.0, 0.0, 0.2255], ["Si", 0.1667, 0.3333, 0.2255], ["Si", 0.3333, 0.6667, 0.2255], ["Si", 0.3333, 0.1667, 0.2255], ["Si", 0.5, 0.5, 0.2255], ["Si", 0.6667, 0.8333, 0.2255], ["Si", 0.5, 1.0, 0.2255], ["Si", 0.6667, 0.3333, 0.2255], ["Si", 0.8333, 0.6667, 0.2255], ["Si", 0.8333, 0.1667, 0.2255], ["C", 0.1667, 0.6667, 0.2396], ["C", 0.3333, 0.0, 0.2396], ["C", 0.1667, 0.1667, 0.2396], ["C", 0.3333, 0.5, 0.2396], ["C", 0.5, 0.8333, 0.2396], ["C", 0.5, 0.3333, 0.2396], ["C", 0.6667, 0.6667, 0.2396], ["C", 0.8333, 0.0, 0.2396], ["C", 0.6667, 0.1667, 0.2396], ["C", 0.8333, 0.5, 0.2396], ["C", 0.0, 0.8333, 0.2396], ["C", 0.0, 0.3333, 0.2396], ["H", 0.1667, 0.6667, 0.2635], ["H", 0.3333, 0.0, 0.2635], ["H", 0.1667, 0.1667, 0.2635], ["H", 0.3333, 0.5, 0.2635], ["H", 0.5, 0.8333, 0.2635], ["H", 0.5, 0.3333, 0.2635], ["H", 0.6667, 0.6667, 0.2635], ["H", 0.8333, 0.0, 0.2635], ["H", 0.6667, 0.1667, 0.2635], ["H", 0.8333, 0.5, 0.2635], ["H", 0.0, 0.8333, 0.2635], ["H", 0.0, 0.3333, 0.2635], ["O", 0.576, 0.494, 0.8708], ["O", 0.812, 0.4515, 0.7047], ["Al", 0.3531, 0.1201, 0.7289], ["O", 0.2103, 0.0719, 0.7994], ["Al", 0.5318, 0.3404, 0.8467], ["Al", 0.8211, 0.4957, 0.9436], ["B", 0.71, 0.2268, 0.8717], ["O", 0.8386, 0.1325, 0.9628], ["O", 0.395, 0.5072, 0.7724], ["O", 0.8289, 0.1547, 0.6504], ["Al", 0.177, 0.1789, 0.7775], ["Al", 0.3306, 0.0517, 0.8197], ["O", 0.6356, 0.2655, 0.7507], ["Al", 0.5249, 0.6783, 0.9393], ["Al", 0.6691, 0.2866, 0.6859], ["O", 0.5825, 0.9245, 0.8119], ["Al", 0.055, 0.9922, 0.6865], ["Al", 0.9401, 0.2431, 0.8946], ["O", 0.6251, 0.5405, 0.7385], ["Al", 0.8369, 0.987, 0.9423], ["O", 0.9108, 0.8194, 0.6953], ["Al", 0.8855, 0.9014, 0.7578], ["Al", 0.2638, 0.1087, 0.8873], ["O", 0.512, 0.1198, 0.8021], ["Al", 0.6331, 0.0946, 0.8263], ["Al", 0.2453, 0.5708, 0.7692], ["O", 0.9116, 0.8733, 0.9166], ["O", 0.3019, 0.0032, 0.91], ["O", 0.2905, 0.2778, 0.9065], ["Al", 0.1895, 0.6974, 0.8242], ["Al", 0.0048, 0.522, 0.6897], ["O", 0.9833, 0.984, 0.9656], ["O", 0.1225, 0.6611, 0.7611], ["O", 0.0054, 0.3597, 0.6975], ["O", 0.4809, 0.8617, 0.6977], ["O", 0.154, 0.8458, 0.9616], ["O", 0.1276, 0.7006, 0.8604], ["Al", 0.3719, 0.6989, 0.8941], ["Al", 0.9935, 0.8417, 0.9467], ["O", 0.3479, 0.5417, 0.9192], ["O", 0.3096, 0.8742, 0.8123], ["O", 0.3258, 0.1727, 0.6489], ["Al", 0.4472, 0.9252, 0.7809], ["O", 0.9932, 0.5061, 0.6512], ["Al", 0.6605, 0.9214, 0.8846], ["O", 0.3935, 0.7489, 0.7637], ["O", 0.0149, 0.0109, 0.6495], ["O", 0.7072, 0.8044, 0.7381], ["O", 0.3179, 0.2478, 0.7483], ["O", 0.8213, 0.6726, 0.6513], ["O", 0.242, 0.7111, 0.9182], ["O", 0.6787, 0.8275, 0.9626], ["O", 0.0739, 0.2895, 0.8641], ["O", 0.6609, 0.8555, 0.6517], ["O", 0.1902, 0.9872, 0.7098], ["Al", 0.5247, 0.8151, 0.7345], ["Al", 0.9734, 0.6568, 0.7789], ["Al", 0.0014, 0.238, 0.6694], ["O", 0.6291, 0.6469, 0.9118], ["B", 0.8029, 0.7223, 0.6781], ["O", 0.1994, 0.5476, 0.8095], ["Al", 0.1842, 0.389, 0.8315], ["O", 0.5333, 0.8297, 0.9157], ["Al", 0.3141, 0.7968, 0.6742], ["O", 0.8607, 0.6675, 0.9631], ["O", 0.6505, 0.0747, 0.8658], ["O", 0.0998, 0.0296, 0.8701], ["O", 0.0907, 0.2595, 0.8005], ["O", 0.6005, 0.664, 0.8193], ["O", 0.6622, 0.6573, 0.6905], ["Al", 0.4305, 0.3178, 0.6711], ["O", 0.5815, 0.3916, 0.8074], ["O", 0.8791, 0.2193, 0.7505], ["Al", 0.9048, 0.1555, 0.7867], ["O", 0.2956, 0.5346, 0.8658], ["O", 0.8321, 0.9546, 0.7926], ["O", 0.3735, 0.417, 0.8302], ["O", 0.5987, 0.986, 0.7533], ["O", 0.3513, 0.6608, 0.6541], ["Al", 0.484, 0.5919, 0.8531], ["O", 0.4897, 0.5044, 0.9628], ["Al", 0.1834, 0.537, 0.9404], ["O", 0.8275, 0.0566, 0.9062], ["Al", 0.032, 0.2586, 0.7278], ["O", 0.3331, 0.1954, 0.9637], ["O", 0.8172, 0.4901, 0.7735], ["O", 0.7823, 0.9015, 0.8575], ["Al", 0.6803, 0.3102, 0.7907], ["O", 0.4956, 0.9928, 0.6498], ["O", 0.642, 0.329, 0.6505], ["Al", 0.1642, 0.8205, 0.7346], ["O", 0.3399, 0.6565, 0.9653], ["O", 0.4924, 0.2404, 0.7007], ["O", 0.6911, 0.1406, 0.6982], ["O", 0.4774, 0.636, 0.7192], ["O", 0.7867, 0.2184, 0.8041], ["O", 0.6652, 0.2854, 0.8497], ["Al", 0.2208, 0.3911, 0.8928], ["O", 0.3677, 0.4056, 0.6957], ["Al", 0.9299, 0.8906, 0.8764], ["Al", 0.7258, 0.4535, 0.7388], ["B", 0.0089, 0.7027, 0.8491], ["O", 0.6882, 0.3534, 0.9633], ["O", 0.1547, 0.3302, 0.6481], ["O", 0.5078, 0.7658, 0.8641], ["B", 0.6332, 0.662, 0.723], ["O", 0.1847, 0.4183, 0.7423], ["O", 0.0189, 0.0934, 0.7543], ["O", 0.0017, 0.5111, 0.9602], ["O", 0.0089, 0.6764, 0.8169], ["Al", 0.3334, 0.3401, 0.9454], ["O", 0.7497, 0.5077, 0.9093], ["O", 0.2025, 0.8322, 0.6505], ["B", 0.6599, 0.5527, 0.8988], ["O", 0.8137, 0.2988, 0.8912], ["O", 0.079, 0.3835, 0.9155], ["O", 0.0254, 0.1378, 0.6985], ["Al", 0.7025, 0.1518, 0.7377], ["O", 0.3821, 0.163, 0.8534], ["O", 0.4909, 0.4861, 0.6485], ["O", 0.9798, 0.7993, 0.7568], ["O", 0.9118, 0.7296, 0.8612], ["O", 0.4546, 0.9687, 0.9623], ["O", 0.1575, 0.6992, 0.7021], ["Al", 0.6309, 0.9869, 0.6713], ["Al", 0.5011, 0.4993, 0.7997], ["Al", 0.4597, 0.5876, 0.6774], ["O", 0.3371, 0.9669, 0.7501], ["Al", 0.3645, 0.4326, 0.7355], ["O", 0.1905, 0.357, 0.9637], ["Al", 0.6974, 0.8552, 0.821], ["Al", 0.3139, 0.8907, 0.9356]]}, "definitions": "The barrier for holes is the channel's valence edge less the insulator's, and that for electrons is the insulator's conduction edge less the channel's. By our own rule, the glass's valence edge passes over one filled level for every 20 anions, which in oxides usually puts it 0.2 to 0.7 eV under the highest, and with nitrogen can put it further. Its conduction edge passes over up to as many empty levels that are spread over fewer than ten atoms.", "run_times": ["r²SCAN and HSE06 on the channel's crystal (8 atoms): 8 s on 16 vCPUs (Intel Xeon).", "melt, quench and vibrations of the glass with PET-MAD, 6 runs (125 atoms): 1,231 to 2,042 s each on 4 vCPUs (AMD EPYC, Intel Xeon).", "r²SCAN relaxation of the glass in the DFT code, 6 runs (125 atoms): 107 to 1,003 s each on 16 vCPUs (AMD EPYC, Intel Xeon).", "levels of the glass in the DFT code, once with HSE06 and twice with dielectric-dependent PBE0, 6 runs (125 atoms): 132 to 288 s each on 16 vCPUs (AMD EPYC, Intel Xeon).", "melt and quench of the insulator on the channel with PET-MAD, 10 runs (300 atoms): 664 to 3,143 s each on 16 vCPUs (AMD EPYC, Intel Xeon).", "r²SCAN relaxation of the stack in the DFT code, 10 runs (396 atoms): 184 to 612 s each on 16 vCPUs (Intel Xeon)."]}